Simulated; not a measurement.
{"formula": "Ti3Pd2Pt", "space_group": "P4/mmm", "property": "electric field gradients and quadrupole couplings", "method": {"name": "r²SCAN", "program": "our DFT code", "known_error": "These runs use our DFT code's usual PAW data, as the ground state did."}, "notes": ["The gradients are for atoms at rest. Vzz is the tensor's principal value of largest size. A coupling is the size of eQVzz/h, for the isotope's tabulated quadrupole moment Q (Stone, IAEA, INDC(NDS)-0833, 2021). A site's number counts its element's sites in the structure's order.", "Spin–orbit coupling is left out, which can move the gradients at and beside Pt. In our tests it moved some heavy elements' by next to nothing, and Bi's in Bi₂Se₃ by over half.", "We haven't compared a gradient at Pt with measurement, so the known error doesn't cover it.", "The gradients are those of the magnetic state, whose order, uneven filling of the orbitals or slight distortion can give a site a gradient or an asymmetry that the structure's symmetry forbids. Where it makes a site's atoms differ, the largest is given. An NQR line leaves out the hyperfine field of that order, which would split it.", "The remaining notes are on the crystal's structure and ground state.", "r²SCAN can give a metal moments that are too large, or that the real one lacks, and can choose the wrong order."], "caution": "Some of these results are doubtful; see the notes after them.", "values": {"sites": {"Ti1": {"Vzz_1e21_V_per_m2": 0.54, "asymmetry": 0.0, "isotope": "49Ti", "quadrupole_coupling_size_MHz": 3.22, "highest_NQR_line_MHz": 0.69}, "Ti2": {"Vzz_1e21_V_per_m2": 0.43, "asymmetry": 0.0, "isotope": "49Ti", "quadrupole_coupling_size_MHz": 2.59, "highest_NQR_line_MHz": 0.554}, "Pd": {"Vzz_1e21_V_per_m2": -0.06, "asymmetry": 0.0, "isotope": "105Pd", "quadrupole_coupling_size_MHz": 0.882, "highest_NQR_line_MHz": 0.265}, "Pt": {"Vzz_1e21_V_per_m2": -7.23, "asymmetry": 0.0, "Vzz_axis": "along c"}}}, "structure": {"cell": {"a": 2.826, "c": 11.581}, "sites": [["Ti", "1a", 0, 0, 0], ["Ti", "2g", 0, 0, 0.3343], ["Pd", "2h", 0.5, 0.5, 0.1659], ["Pt", "1d", 0.5, 0.5, 0.5]], "relaxed_in": "r²SCAN", "starting_structure": "a calculated one from the Alexandria database"}, "ground_state": {"method": "r²SCAN", "program": "our DFT code", "energy_above_hull_meV_per_atom": 37, "magnetic_order": "antiferromagnetic", "kind_of_order_is_decided_in_this_method": false}, "notes_on_the_results": {"notes": ["By Löwdin's projections in our DFT code, Pt's d orbitals hold 8.90 electrons, and dxy + dx²−y² − (dxz + dyz)/2 − dz² is +0.01, with z along the axis of Vzz. These counts move charge from anions to cations, so they compare only between sites with like neighbours, and to about 0.03 electron. A positive imbalance makes Vzz more positive, but uneven p orbitals, which aren't counted, often outweigh it.", "The gradient at Pd and Pt is what is left of large parts that cancel. In our repeats of gradients over 0.3 × 10²¹ V/m² that passed our other checks, our DFT code's and VASP's sizes differed by over a quarter at 3 of 36 sites of Pd.", "At Ti1, Ti2 and Pd, a coarser mesh of k-points may change the gradient by up to a quarter, or by 0.04 × 10²¹ V/m² where it is small.", "The remaining notes are on the crystal's structure and ground state.", "The magnetic order is undecided, since the lowest states are too close to rank with confidence."]}, "run_times": {"this_property": ["Our DFT code, r²SCAN single point with electric field gradients (12 atoms, 968 k-points, spin-polarised): 4.9 min on 4 vCPUs (Intel Xeon).", "Our DFT code, r²SCAN single point with electric field gradients on a coarser k-mesh as a check (12 atoms, 676 k-points, spin-polarised): 2.5 min on 4 vCPUs (Intel Xeon).", "Our DFT code, r²SCAN single point (12 atoms, 648 k-points, spin-polarised): 34 s on 16 vCPUs (AMD EPYC).", "Together these used 38 vCPU-minutes."]}}